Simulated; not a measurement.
{"series": "Responses to fields and strains: Fluorite oxides with 1 Be on cation sites and 1 anion vacancy, in a cell of 32 formula units, as a (001) film at 0% strain", "what_changes": "the host", "about": "These values are gathered from the members' own records, and the series may have further members that aren't given here. A pair of members is compared in the methods that have both. The methods disagree on it if two put it in opposite orders, each by more than any stated margin, and it's otherwise too close to tell if one is within that margin. Signs are counted likewise. A percentage is null where the mean size is within the margin. Agreement between methods doesn't show that they're right.", "quantities": [{"quantity": "the polar phase's static permittivity normal to the film", "methods_and_checks": ["DFT, for one domain at 0 K, from structures that the learned potential PET-MAD proposed. Each functional has its own relaxations. Against measurements, the static permittivity of stress-free cells in r²SCAN+rVV10 had errors of −31 to +145% (8 values) in HfO2 and its alloys and −11 to +27% (6 values) in ZrO2 and its alloys."], "members": [{"member": "Hf0.5Zr0.5O2", "r²SCAN+rVV10": 24.1, "r²SCAN": 24.9, "PBEsol": 25.0, "LDA": 23.7}, {"member": "HfO2", "r²SCAN+rVV10": 21.8, "r²SCAN": 22.7, "PBEsol": 23.1, "LDA": 21.8}, {"member": "ZrO2", "r²SCAN+rVV10": 30.6, "r²SCAN": 32.5, "PBEsol": 30.5, "LDA": 28.1}], "agreement": {"margin": 0.3, "all methods": {"on_each_member's_sign": {"agree": 3, "disagree": 0}, "on_each_pair's_order": {"agree": 3, "disagree": 0}}, "r²SCAN against r²SCAN+rVV10": {"on_each_member's_sign": {"agree": 3, "disagree": 0}, "on_each_pair's_order": {"agree": 3, "disagree": 0}, "mean_difference": 1.2, "mean_absolute_difference_as_percent_of_the_mean_size": 4.7, "mean_absolute_difference_in_changes_between_members_as_percent_of_their_mean_size": 12.5}, "PBEsol against r²SCAN+rVV10": {"on_each_member's_sign": {"agree": 3, "disagree": 0}, "on_each_pair's_order": {"agree": 3, "disagree": 0}, "mean_difference": 0.7, "mean_absolute_difference_as_percent_of_the_mean_size": 3.0, "mean_absolute_difference_in_changes_between_members_as_percent_of_their_mean_size": 15.9}, "LDA against r²SCAN+rVV10": {"on_each_member's_sign": {"agree": 3, "disagree": 0}, "on_each_pair's_order": {"agree": 3, "disagree": 0}, "mean_difference": -0.967, "mean_absolute_difference_as_percent_of_the_mean_size": 3.8, "mean_absolute_difference_in_changes_between_members_as_percent_of_their_mean_size": 28.4}}}, {"quantity": "the polar phase's e33, in C/m²", "methods_and_checks": ["DFT, for one domain at 0 K, from structures that the learned potential PET-MAD proposed. Each functional has its own relaxations. Signs are for an axis along the polarisation, as counted from the fluorite structure. This quantity wasn't checked against measurements in HfO2 or ZrO2."], "members": [{"member": "Hf0.5Zr0.5O2", "r²SCAN+rVV10": -1.37, "r²SCAN": -1.21, "PBEsol": -1.31, "LDA": -1.52}, {"member": "HfO2", "r²SCAN": -1.57, "LDA": -1.77}, {"member": "ZrO2", "r²SCAN": -2.23, "PBEsol": -1.95, "LDA": -2.05}]}, {"quantity": "the polar phase's d33 with its plane clamped, in pm/V", "methods_and_checks": ["DFT, for one domain at 0 K, from structures that the learned potential PET-MAD proposed. Each functional has its own relaxations. Signs are for an axis along the polarisation, as counted from the fluorite structure. This quantity wasn't checked against measurements in HfO2 or ZrO2."], "members": [{"member": "Hf0.5Zr0.5O2", "r²SCAN+rVV10": -3.67, "r²SCAN": -3.24, "PBEsol": -3.67, "LDA": -4.14}, {"member": "HfO2", "r²SCAN": -4.21, "PBEsol": -4.62, "LDA": -4.83}, {"member": "ZrO2", "r²SCAN": -7.33, "PBEsol": -5.95, "LDA": -5.89}]}, {"quantity": "the tetragonal phase's static permittivity normal to the film, with its fourfold axis in the film's plane", "methods_and_checks": ["DFT, for one domain at 0 K, from structures that the learned potential PET-MAD proposed. Each functional has its own relaxations. Against measurements, the static permittivity of stress-free cells in r²SCAN+rVV10 had errors of −31 to +145% (8 values) in HfO2 and its alloys and −11 to +27% (6 values) in ZrO2 and its alloys."], "members": [{"member": "Hf0.5Zr0.5O2", "note": "In every method the tetragonal cell has distorted with the cell's own period, and only 48 to 59% of the Hf and Zr that could have eight bonds keep them. That can halve its permittivity.", "r²SCAN+rVV10": 38.4, "r²SCAN": 39.5, "PBEsol": 39.7, "LDA": 38.4}, {"member": "HfO2", "note": "In every method the tetragonal cell has distorted with the cell's own period, and only 37 to 44% of the Hf and Zr that could have eight bonds keep them. That can halve its permittivity.", "r²SCAN+rVV10": 34.8, "r²SCAN": 37.1, "PBEsol": 37.2, "LDA": 34.3}, {"member": "ZrO2", "note": "In r²SCAN+rVV10, r²SCAN and PBEsol the tetragonal cell has distorted with the cell's own period, and only 55 to 77% of the Hf and Zr that could have eight bonds keep them. That can halve its permittivity.", "r²SCAN+rVV10": 52.1, "r²SCAN": 41.4, "PBEsol": 51.2, "LDA": 51.9}], "agreement": {"margin": 0.4, "all methods": {"on_each_member's_sign": {"agree": 3, "disagree": 0}, "on_each_pair's_order": {"agree": 3, "disagree": 0}}, "r²SCAN against r²SCAN+rVV10": {"on_each_member's_sign": {"agree": 3, "disagree": 0}, "on_each_pair's_order": {"agree": 3, "disagree": 0}, "mean_difference": -2.43, "mean_absolute_difference_as_percent_of_the_mean_size": 11.3, "mean_absolute_difference_in_changes_between_members_as_percent_of_their_mean_size": 75.1}, "PBEsol against r²SCAN+rVV10": {"on_each_member's_sign": {"agree": 3, "disagree": 0}, "on_each_pair's_order": {"agree": 3, "disagree": 0}, "mean_difference": 0.933, "mean_absolute_difference_as_percent_of_the_mean_size": 3.7, "mean_absolute_difference_in_changes_between_members_as_percent_of_their_mean_size": 19.1}, "LDA against r²SCAN+rVV10": {"on_each_member's_sign": {"agree": 3, "disagree": 0}, "on_each_pair's_order": {"agree": 3, "disagree": 0}, "mean_difference": -0.233, "mean_absolute_difference_as_percent_of_the_mean_size": 0.6, "mean_absolute_difference_in_changes_between_members_as_percent_of_their_mean_size": 2.9}}}, {"quantity": "the monoclinic phase's static permittivity normal to the film, with its long axis (when stress-free) along the film's normal and its twofold axis in the film's plane", "methods_and_checks": ["DFT, for one domain at 0 K, from structures that the learned potential PET-MAD proposed. Each functional has its own relaxations. Against measurements, the static permittivity of stress-free cells in r²SCAN+rVV10 had errors of −31 to +145% (8 values) in HfO2 and its alloys and −11 to +27% (6 values) in ZrO2 and its alloys."], "members": [{"member": "Hf0.5Zr0.5O2", "r²SCAN+rVV10": 15.4, "r²SCAN": 15.7, "PBEsol": 16.0, "LDA": 15.2}, {"member": "HfO2", "r²SCAN+rVV10": 14.5, "r²SCAN": 14.8, "PBEsol": 15.1, "LDA": 14.4}, {"member": "ZrO2", "r²SCAN+rVV10": 16.3, "r²SCAN": 16.7, "PBEsol": 16.9, "LDA": 16.0}], "agreement": {"margin": 0.2, "all methods": {"on_each_member's_sign": {"agree": 3, "disagree": 0}, "on_each_pair's_order": {"agree": 3, "disagree": 0}}, "r²SCAN against r²SCAN+rVV10": {"on_each_member's_sign": {"agree": 3, "disagree": 0}, "on_each_pair's_order": {"agree": 3, "disagree": 0}, "mean_difference": 0.333, "mean_absolute_difference_as_percent_of_the_mean_size": 2.2, "mean_absolute_difference_in_changes_between_members_as_percent_of_their_mean_size": 5.6}, "PBEsol against r²SCAN+rVV10": {"on_each_member's_sign": {"agree": 3, "disagree": 0}, "on_each_pair's_order": {"agree": 3, "disagree": 0}, "mean_difference": 0.6, "mean_absolute_difference_as_percent_of_the_mean_size": 3.9, "mean_absolute_difference_in_changes_between_members_as_percent_of_their_mean_size": 0.0}, "LDA against r²SCAN+rVV10": {"on_each_member's_sign": {"agree": 3, "disagree": 0}, "on_each_pair's_order": {"agree": 3, "disagree": 0}, "mean_difference": -0.2, "mean_absolute_difference_as_percent_of_the_mean_size": 1.3, "mean_absolute_difference_in_changes_between_members_as_percent_of_their_mean_size": 11.1}}}]}